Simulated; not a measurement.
{"formula": "Mg3Si6As8", "space_group": "P4_332", "property": "orbital make-up of the electronic states", "method": {"name": "r²SCAN, with Löwdin's projections of the states", "program": "our DFT code", "known_error": "In our tests on 61 crystals, our DFT code and VASP agreed within 0.05 eV on a centre and 1 point on a share nine times in ten, but another choice of orbitals often changes a share by 10 to 60% of itself, and typically moves a centre by 0.1 eV, or by 0.3 for an early metal's d and 0.7 for a metal's p."}, "notes": ["Our DFT code projects the states on free atoms' orbitals, made orthogonal by Löwdin's method, and our own script averages over energy, so counts and shares are approximate.", "A shell's centre is the mean energy of the middle 80% of its filled states, over all its element's atoms, and its marks are the means around their 10% and 90% points. Its count includes its share of the bonds, so a formally empty shell has one too.", "Energies are from the valence-band top, and states are counted down to −17 eV. A shell may have gaps between its marks, so its centre is a mean and needn't be a level. Weight in a distant band can pull a mark far out, and the centre too.", "The shares of the highest filled and the lowest empty state are means over any states that are degenerate with them. Those within 0.3 eV can differ, since a flatter band nearby can outweigh that state.", "The rest of the states lies in shells that aren't named, such as most elements' outer s, or in no orbital, as between the atoms. Most metals' empty p shells aren't projected on, so their neighbours' counts and shares take in part of that weight.", "The remaining notes are on the crystal's structure and ground state.", "The gap in r²SCAN is typically 20 to 30% too narrow, by our tests."], "values": {"filled_shells": {"Si 3p": {"electrons_per_atom": 2.5, "centre_eV": null, "lower_mark_eV": null, "upper_mark_eV": -1.0}, "As 4s": {"electrons_per_atom": 1.7, "centre_eV": -10.12, "lower_mark_eV": -12.1, "upper_mark_eV": -4.4}, "As 4p": {"electrons_per_atom": 4.0, "centre_eV": -2.24, "lower_mark_eV": -5.6, "upper_mark_eV": -0.4}}, "shares_within_0.3_eV_of_the_valence_band_top_percent": {"As 4p": 80, "Si 3p": 13, "As 4s": 2, "the rest": 5}, "shares_within_0.3_eV_of_the_conduction_band_bottom_percent": {"Si 3p": 35, "As 4p": 30, "As 4s": 8, "the rest": 28}, "shares_of_the_highest_filled_state_percent": {"As 4p": 84, "Si 3p": 10, "As 4s": 2, "the rest": 5}, "shares_of_the_lowest_empty_state_percent": {"As 4p": 32, "Si 3p": 28, "As 4s": 12, "the rest": 28}}, "structure": {"cell": {"a": 11.657}, "sites": [["Mg", "4a", 0.125, 0.125, 0.125], ["Mg", "8c", 0.4893, 0.4893, 0.4893], ["Si", "24e", 0.051, 0.3208, 0.4184], ["As", "8c", 0.3554, 0.3554, 0.3554], ["As", "24e", 0.111, 0.1345, 0.3721]], "relaxed_in": "r²SCAN", "starting_structure": "a calculated one from the Open Quantum Materials Database"}, "ground_state": {"method": "r²SCAN", "program": "our DFT code", "energy_above_hull_meV_per_atom": 0, "magnetic_order": "none"}, "notes_on_the_results": {"notes": ["Part of Si 3p lies far down, among the s bands, which pull its lower mark down to −10.8 eV, and can pull its centre too, which comes out at −4.06 eV, so neither is given as a value."]}, "run_times": {"this_property": ["Our DFT code, r²SCAN single point with density of states (68 atoms, 3×3×3 k-mesh, 5×5×5 k-mesh for the density of states): 6.3 min on 16 vCPUs (Intel Xeon)."]}}